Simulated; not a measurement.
{"series": "Competing phases: rutile TiO₂ with n times 1 Zn for Ti and 1 W for Ti, in the lowest arrangement found, stress-free", "what_changes": "the share", "about": "These values are gathered from the members' own records, and the series may have further members that aren't given here. A pair of members is compared in the methods that have both. The methods disagree on it if two put it in opposite orders, each by more than any stated margin, and it's otherwise too close to tell if one is within that margin. Signs are counted likewise. A percentage is null where the mean size is within the margin. Agreement between methods doesn't show that they're right.", "quantities": [{"quantity": "the anatase phase's energy over the rutile one's, in meV per formula unit", "methods_and_checks": [{"for": ["n = 0"], "about": "DFT in VASP at 0 K, in small ordered cells, from structures that the learned potential PET-MAD proposed. Each functional has its own relaxations, but for HSE06, which is on the r²SCAN+rVV10 structures. Of the checks against measurements that bear on such cells, r²SCAN+rVV10 passed none and missed 1, as the members' records say. Every method here puts undoped anatase, brookite and α-PbO₂-type TiO₂ below rutile, though all three are measured to lie above it."}, {"for": ["n = 1 in 16 formula units, Ti₁₄ZnWO₃₂", "n = 1 in 8 formula units, Ti₆ZnWO₁₆"], "about": "DFT in VASP at 0 K, in small ordered cells, from structures that the learned potential PET-MAD proposed. Each functional has its own relaxations, but for HSE06, which is on the r²SCAN+rVV10 structures. Of the checks against measurements that bear on such cells, r²SCAN+rVV10 passed none and missed 1, as the members' records say. A doped cell is one arrangement in one shape of cell, either of which can decide the sign of a change. Every method here puts undoped anatase, brookite and α-PbO₂-type TiO₂ below rutile, though all three are measured to lie above it."}], "members": [{"member": "n = 0", "r²SCAN+rVV10": -4.3, "PBEsol": -62.8, "LDA": -34.6, "HSE06": -91.3}, {"member": "n = 1 in 16 formula units, Ti₁₄ZnWO₃₂", "r²SCAN+rVV10": 33.2, "PBEsol": -26.1, "LDA": 4.9, "HSE06": -57.8}, {"member": "n = 1 in 8 formula units, Ti₆ZnWO₁₆", "r²SCAN+rVV10": -1.1, "PBEsol": -55.1, "LDA": -27.8, "HSE06": -92.5}], "agreement": {"margin": 1.5, "all methods": {"on_each_member's_sign": {"agree": 1, "disagree": 1, "too_close_to_tell": 1}, "on_each_pair's_order": {"agree": 2, "disagree": 0, "too_close_to_tell": 1}}, "PBEsol against r²SCAN+rVV10": {"on_each_member's_sign": {"agree": 1, "disagree": 1, "too_close_to_tell": 1}, "on_each_pair's_order": {"agree": 3, "disagree": 0}, "mean_difference": -57.3, "mean_absolute_difference_as_percent_of_the_mean_size": 445.1, "mean_absolute_difference_in_changes_between_members_as_percent_of_their_mean_size": 14.1}, "LDA against r²SCAN+rVV10": {"on_each_member's_sign": {"agree": 2, "disagree": 0, "too_close_to_tell": 1}, "on_each_pair's_order": {"agree": 3, "disagree": 0}, "mean_difference": -28.4, "mean_absolute_difference_as_percent_of_the_mean_size": 221.0, "mean_absolute_difference_in_changes_between_members_as_percent_of_their_mean_size": 9.6}, "HSE06 against r²SCAN+rVV10": {"on_each_member's_sign": {"agree": 1, "disagree": 1, "too_close_to_tell": 1}, "on_each_pair's_order": {"agree": 2, "disagree": 0, "too_close_to_tell": 1}, "mean_difference": -89.8, "mean_absolute_difference_as_percent_of_the_mean_size": 697.9, "mean_absolute_difference_in_changes_between_members_as_percent_of_their_mean_size": 11.7}}}, {"quantity": "the α-PbO₂-type phase's energy over the rutile one's, in meV per formula unit", "methods_and_checks": [{"for": ["n = 0"], "about": "DFT in VASP at 0 K, in small ordered cells, from structures that the learned potential PET-MAD proposed. Each functional has its own relaxations, but for HSE06, which is on the r²SCAN+rVV10 structures. Of the checks against measurements that bear on such cells, r²SCAN+rVV10 passed none and missed 1, as the members' records say. Every method here puts undoped anatase, brookite and α-PbO₂-type TiO₂ below rutile, though all three are measured to lie above it."}, {"for": ["n = 1 in 16 formula units, Ti₁₄ZnWO₃₂", "n = 1 in 8 formula units, Ti₆ZnWO₁₆"], "about": "DFT in VASP at 0 K, in small ordered cells, from structures that the learned potential PET-MAD proposed. Each functional has its own relaxations, but for HSE06, which is on the r²SCAN+rVV10 structures. Of the checks against measurements that bear on such cells, r²SCAN+rVV10 passed none and missed 1, as the members' records say. A doped cell is one arrangement in one shape of cell, either of which can decide the sign of a change. Every method here puts undoped anatase, brookite and α-PbO₂-type TiO₂ below rutile, though all three are measured to lie above it."}], "members": [{"member": "n = 0", "r²SCAN+rVV10": -26.6, "PBEsol": -22.4, "LDA": -28.5, "HSE06": -6.2}, {"member": "n = 1 in 16 formula units, Ti₁₄ZnWO₃₂", "r²SCAN+rVV10": -13.2, "PBEsol": -9.2, "LDA": -13.7, "HSE06": 2.0}, {"member": "n = 1 in 8 formula units, Ti₆ZnWO₁₆", "r²SCAN+rVV10": -31.3, "PBEsol": -22.7, "LDA": -30.4, "HSE06": -13.5}], "agreement": {"margin": 1.5, "all methods": {"on_each_member's_sign": {"agree": 2, "disagree": 1}, "on_each_pair's_order": {"agree": 2, "disagree": 0, "too_close_to_tell": 1}}, "PBEsol against r²SCAN+rVV10": {"on_each_member's_sign": {"agree": 3, "disagree": 0}, "on_each_pair's_order": {"agree": 2, "disagree": 0, "too_close_to_tell": 1}, "mean_difference": 5.6, "mean_absolute_difference_as_percent_of_the_mean_size": 23.6, "mean_absolute_difference_in_changes_between_members_as_percent_of_their_mean_size": 25.4}, "LDA against r²SCAN+rVV10": {"on_each_member's_sign": {"agree": 3, "disagree": 0}, "on_each_pair's_order": {"agree": 3, "disagree": 0}, "mean_difference": -0.5, "mean_absolute_difference_as_percent_of_the_mean_size": 4.6, "mean_absolute_difference_in_changes_between_members_as_percent_of_their_mean_size": 15.5}, "HSE06 against r²SCAN+rVV10": {"on_each_member's_sign": {"agree": 2, "disagree": 1}, "on_each_pair's_order": {"agree": 3, "disagree": 0}, "mean_difference": 17.8, "mean_absolute_difference_as_percent_of_the_mean_size": 75.1, "mean_absolute_difference_in_changes_between_members_as_percent_of_their_mean_size": 28.7}}}]}